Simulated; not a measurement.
{"formula": "SiC", "space_group": "F-43m", "property": "a dopant's or impurity's charge states, levels and formation energy", "of": {"defect": "Ca on C's site"}, "series": ["Guests on C's site in SiC (F-43m)", "Ca on C's site in different crystals"], "results": {"r²SCAN": {"method": {"name": "r²SCAN supercell at one k-point, searched from several starting structures in PBEsol, corrected for its size, and set against HSE06's band edges, with the energies of the states that are stable or nearly so from a larger supercell of 144 atoms", "program": "VASP 6.6.1 for the supercells and the alignment of the band edges, and our DFT code for the host's permittivities, gap in HSE06 and competing phases, with our own scripts for the search, the relaxations and the size correction", "known_error": "As it's run here, against 16 measured levels of s and p elements on a site (12 in Si or Ge), this method was 0.09 eV off on average, or 7% of the gap (34% at worst), where guessing mid-gap is 31% off. That passed our mark. It gave no value for 2 more. The tests of the method as it's run here weren't blind: the calculation, and our rules for which values count, were refined after results on those cases had been seen, though nothing was fitted to them. Formation energies were checked only for 8 interstitial 3d metals in Si, and were 0.43 eV (16%) from measured ones on average, and mostly too low.", "formation_energies": "They are VASP's, all lowered by 0.13 eV, which is our DFT code's difference from it on single points at a charge of +2, each with its own elements. That is because VASP's PAW files here are lighter."}, "values": {"host_band_gap_in_HSE06_eV": 2.23, "stable_charges": [4, 3, 2, 1, 0], "transition_levels": [{"charges": "+4/+3", "above_valence_band_eV": 0.35, "below_conduction_band_eV": 1.88}, {"charges": "+3/+2", "above_valence_band_eV": 1.0, "below_conduction_band_eV": 1.22}, {"charges": "+2/+1", "above_valence_band_eV": 1.55, "below_conduction_band_eV": 0.67}, {"charges": "+1/0", "above_valence_band_eV": 2.18, "below_conduction_band_eV": 0.05, "kind": "probably a shallow donor"}], "formation_energy_with_fermi_level_at_valence_band_top_eV": {"+4": 5.72, "+3": 6.07, "+2": 7.07, "+1": 8.63, "0": 10.8}, "formation_energy_with_fermi_level_in_mid_gap_eV": 9.3, "growth_for_these_energies": {"favours_the_defect": "most", "chemical_potentials_from_elements_at_0_K_eV": {"Ca": -0.63, "C": -0.03}, "in_equilibrium_with": ["solid CaSi from the Materials Project"]}, "unpaired_electrons": {"+4": 0, "+3": 1, "+2": 0, "+1": 1, "0": 2}, "capture_of_a_carrier": {"charge_before": 3, "captures": "electron", "zero_phonon_line_eV": 1.22, "relaxation_energy_eV": 0.15, "mean_phonon_energy_meV": null, "huang_rhys_factor": null, "classical_barrier_to_nonradiative_capture_eV": null, "emission_peak_if_radiative_eV": 1.07, "emission_width_at_300_K_eV": 0.21}}, "bader_charges": {"method": "Bader's partition of r²SCAN's density in our DFT code, on VASP's structures and spins, in units of e. They are usually much smaller than formal charges.", "by_the_cell's_charge": {"+4": {"guest": 1.3, "atom_that_it_replaces": -2.89, "nearest_neighbours": [{"element": "Si", "count": 6, "mean_charge": 2.59, "in_the_perfect_crystal": 2.89}, {"element": "C", "count": 4, "mean_charge": -2.87, "in_the_perfect_crystal": -2.89}]}, "+3": {"guest": 1.28, "atom_that_it_replaces": -2.89, "nearest_neighbours": [{"element": "Si", "count": 6, "mean_charge": 2.52, "in_the_perfect_crystal": 2.89}, {"element": "C", "count": 4, "mean_charge": -2.9, "in_the_perfect_crystal": -2.89}]}, "+2": {"guest": 1.25, "atom_that_it_replaces": -2.89, "nearest_neighbours": [{"element": "Si", "count": 6, "mean_charge": 2.44, "in_the_perfect_crystal": 2.89}, {"element": "C", "count": 4, "mean_charge": -2.92, "in_the_perfect_crystal": -2.89}]}, "+1": {"guest": 1.19, "atom_that_it_replaces": -2.89, "nearest_neighbours": [{"element": "Si", "count": 6, "mean_charge": 2.37, "in_the_perfect_crystal": 2.89}, {"element": "C", "count": 4, "mean_charge": -2.92, "in_the_perfect_crystal": -2.89}]}, "0": {"guest": 1.18, "atom_that_it_replaces": -2.89, "nearest_neighbours": [{"element": "Si", "count": 6, "mean_charge": 2.28, "in_the_perfect_crystal": 2.89}, {"element": "C", "count": 4, "mean_charge": -2.94, "in_the_perfect_crystal": -2.89}]}}}, "second_code": {"method": "Our DFT code repeated the stable states in r²SCAN as single points on VASP's structures and spins, with its own PAW files and its own energies of the elements. It then searched each for a lower electronic state, with the spin free and the atoms held. The structures, the band edges, any change in a larger supercell and any hydrogen-like estimate are taken from the first calculation, so those aren't checked.", "levels_above_valence_band": {"(+4/+3)": {"VASP_eV": 0.35, "dft_eV": 0.38, "difference_as_percent_of_the_gap": 1.3}, "(+3/+2)": {"VASP_eV": 1.0, "dft_eV": 1.03, "difference_as_percent_of_the_gap": 1.3}, "(+2/+1)": {"VASP_eV": 1.55, "dft_eV": 1.57, "difference_as_percent_of_the_gap": 0.8}, "(+1/0)": {"VASP_eV": 2.18, "dft_eV": 2.18, "difference_as_percent_of_the_gap": 0.3}}, "formation_energy_from_the_elements_in_mid_gap": {"VASP_eV": 8.82, "dft_eV": 8.69, "difference_as_percent": -1.5}, "search_by_charge": {"+4": "It found no state more than 0.05 eV lower.", "+3": "It found no state more than 0.05 eV lower.", "+2": "It found no state more than 0.05 eV lower.", "+1": "It found no state more than 0.05 eV lower.", "0": "It found no state more than 0.05 eV lower."}}, "g0w0": {"method": "Our DFT code ran G₀W₀ from r²SCAN, without spin–orbit coupling, on the host's own cell, with a k-mesh of 6×6×6, and on the defect's closed shells, with the supercell's 72 sites and one k-point. A closed shell's quasiparticle gives the level with the atoms held, and our own code corrects that for the cell's size, taking its charge as a point. VASP's energy of the relaxation that follows is added where an electron leaves, and subtracted where one arrives. A level that takes several electrons at once is the mean of its steps. These levels weren't converged in the cell's size or checked against measurements, and a d or f level can depend strongly on the functional from which G₀W₀ starts.", "host's_gap_eV": 2.59, "levels": {"(+4/+3)": {"r²SCAN's_level_as_percent_of_HSE06's_gap": 16, "G₀W₀'s_level_above_its_valence_band_eV": 0.29, "as_percent_of_its_gap": 11, "steps": [{"from_charge": 4, "to_charge": 3, "G₀W₀'s_level_with_the_atoms_held_eV": 0.29, "r²SCAN's_relaxation_energy_in_the_first_supercell_eV": 0.15, "further_fall_to_the_orientation_as_found_eV": 0.25, "note": "That relaxation is to the final state as relaxed again from its copy nearest the initial structure. The further fall is probably an artefact of this supercell and its k-point. It enters the level as a relaxation does, since the larger supercell's change counts from the orientation as found.", "change_in_a_larger_supercell_eV": 0.4}]}, "(+3/+2)": {"r²SCAN's_level_as_percent_of_HSE06's_gap": 45, "G₀W₀'s_level_above_its_valence_band_eV": 0.93, "as_percent_of_its_gap": 36, "steps": [{"from_charge": 2, "to_charge": 3, "G₀W₀'s_level_with_the_atoms_held_eV": 0.38, "r²SCAN's_relaxation_energy_in_the_first_supercell_eV": 0.2, "change_in_a_larger_supercell_eV": 0.35}]}, "(+2/+1)": {"r²SCAN's_level_as_percent_of_HSE06's_gap": 70, "G₀W₀'s_level_above_its_valence_band_eV": 1.59, "as_percent_of_its_gap": 61, "steps": [{"from_charge": 2, "to_charge": 1, "G₀W₀'s_level_with_the_atoms_held_eV": 2.22, "r²SCAN's_relaxation_energy_in_the_first_supercell_eV": 0.29, "change_in_a_larger_supercell_eV": -0.34}]}}}}, "HSE06": {"method": {"name": "HSE06 supercell at one k-point, with the atoms relaxed from where r²SCAN left them after a search in PBEsol, and corrected for its size, with r²SCAN's changes of energy in a larger supercell of 144 atoms", "program": "Our DFT code, after the semilocal runs in VASP 6.6.1, with our own scripts for the search, the relaxations and the size correction", "known_error": "As it's run here, against 18 measured levels of s and p elements on a site (13 in Si or Ge), this method was 0.08 eV off on average, or 9% of the gap (36% at worst), and mostly too high, where guessing mid-gap is 32% off. That passed our mark. The tests of the method as it's run here weren't blind: the calculation, and our rules for which values count, were refined after results on those cases had been seen, though nothing was fitted to them."}, "values": {"host_band_gap_eV": 2.23, "stable_charges": [4, 3, 2, 1, 0], "transition_levels": [{"charges": "+4/+3", "above_valence_band_eV": 0.4, "below_conduction_band_eV": 1.82}, {"charges": "+3/+2", "above_valence_band_eV": 1.01, "below_conduction_band_eV": 1.22}, {"charges": "+2/+1", "above_valence_band_eV": 1.53, "below_conduction_band_eV": 0.7}, {"charges": "+1/0", "above_valence_band_eV": 2.09, "below_conduction_band_eV": 0.13, "doubt": "One of its states may have a widely spread carrier, so it is less sure"}], "capture_of_a_carrier": {"charge_before": 3, "captures": "electron", "zero_phonon_line_eV": 1.22, "relaxation_energy_eV": 0.15, "mean_phonon_energy_meV": 85, "huang_rhys_factor": 1.8, "classical_barrier_to_nonradiative_capture_eV": 1.92, "emission_peak_if_radiative_eV": 1.07, "emission_width_at_300_K_eV": 0.28}}}, "DD-RSH-CAM": {"method": {"name": "DD-RSH-CAM supercell at one k-point, with the atoms relaxed from where r²SCAN left them after a search in PBEsol, and corrected for its size, with r²SCAN's changes of energy in a larger supercell of 144 atoms", "program": "Our DFT code, after the semilocal runs in VASP 6.6.1, with our own scripts for the search, the relaxations and the size correction", "known_error": "As it's run here, against 16 measured levels of s and p elements on a site (13 in Si or Ge), this method was 0.10 eV off on average, or 10% of the gap (42% at worst), and mostly too high, where guessing mid-gap is 31% off. That passed our mark. It gave no value for 2 more. The tests of the method as it's run here weren't blind: the calculation, and our rules for which values count, were refined after results on those cases had been seen, though nothing was fitted to them."}, "values": {"stable_charges": null, "transition_levels": null}}}, "agreement": "The functionals r²SCAN and HSE06 agree that this defect can turn positive (a donor level), and that it is stable at a charge of +4, +3, +2, +1 and 0. A level counts here however deep it is, and needn't dope the crystal. The defect has no settled list of charges in DD-RSH-CAM. Of the levels that can be compared, (+1/0) differs most: r²SCAN and HSE06 put it 98% and 94% of the way up their gaps, and differ by 4% of the gap. Levels that aren't settled in DD-RSH-CAM are left out of this comparison, and may differ more. These results aren't independent: the hybrids start from r²SCAN's structures and spins, or from each other's, and try no other charge, and r²SCAN takes HSE06's band edges.", "formation_energy_from_the_elements_in_mid_gap": {"about": "The guest comes from its element at 0 K, and any atom that it replaces returns to its own, so no compound limits their chemical potentials. The Fermi level is in the middle of HSE06's gap, and each method has its own lowest charge there. The elements have r²SCAN's structures and magnetic orders in each method, but for weak moments and moves worth under 0.05 eV, and any change that r²SCAN found in a larger supercell is added in each. Unless it's noted otherwise, the r²SCAN and rev-vdW-DF2 values are VASP's, shifted by our DFT code's difference from it on single points in r²SCAN. The HSE06 value comes from the same code and supercells as its levels, with no dispersion forces. The rev-vdW-DF2 value comes from single points in VASP on r²SCAN's structures and spins, at each charge within 0.5 eV of the lowest in r²SCAN. HSE06's and rev-vdW-DF2's formation energies haven't been checked against measurements.", "r²SCAN": {"program": "VASP, shifted towards our DFT code", "charge": 2, "energy_eV": 8.69}, "HSE06": {"program": "our DFT code", "charge": 2, "energy_eV": 9.01, "by_charge_with_fermi_level_at_valence_band_top_eV": {"+4": 5.37, "+3": 5.78, "+2": 6.78, "+1": 8.31, "0": 10.4}}, "rev-vdW-DF2": {"program": "VASP, shifted towards our DFT code", "charge": 2, "energy_eV": 8.21}, "agreement": {"on_the_sign": "they agree", "spread_eV": 0.8, "spread_as_percent_of_the_mean_size": 9}}, "explaining_quantities": {"about": "These are for the first supercell, and the charges that came out stable, except those whose energy is only an estimate. Each functional relaxes from the last one's structure, and stops once it's predicted to gain under 8 meV more (16 in r²SCAN, after its first step), so distances may be a few hundredths of an Å off its own minimum, or still the last one's. One k-point can split bonds that should be equal, by as much as 6% for a soft centre in a narrow gap, and so a splitting of that size doesn't show a real distortion. A guest's move off its site may be false too. Orbitals are Kohn–Sham ones at the supercell's one k-point, which misses the band edges, and count from that functional's own valence-band top with no correction for the cell's charge, so they aren't transition levels. The nearest atoms needn't all be bonded.", "host_band_edges_on_r²SCAN's_structure_with_the_mean_potentials_aligned": {"r²SCAN": {"valence_band_top_eV": 0.0, "conduction_band_bottom_eV": 1.72}, "HSE06": {"valence_band_top_eV": -0.49, "conduction_band_bottom_eV": 1.74}}, "host_static_permittivity_in_r²SCAN_principal_values": [9.9, 9.9, 9.9], "r²SCAN": {"moments_and_shares": "within VASP's atomic spheres", "nearest_atoms_of_the_replaced_atom_Å": {"Si": [1.89, 1.89, 1.89, 1.89]}, "by_charge": {"+4": {"nearest_atoms_Å": {"Si": [2.43, 2.44, 2.71, 2.73, 2.87, 2.89], "C": [2.53, 2.55, 2.57, 2.57]}, "guest_off_its_site_Å": 0.91, "largest_move_of_a_host_atom_Å": 0.96, "the_cell's_moment_μB": 0, "highest_filled_orbital": {"eV": 0.15, "percent_on_the_guest": 11}, "lowest_empty_orbital": {"eV": 0.96, "percent_on_the_guest": 13}}, "+3": {"nearest_atoms_Å": {"Si": [2.44, 2.45, 2.72, 2.72, 2.85, 2.85], "C": [2.53, 2.54, 2.54, 2.54]}, "guest_off_its_site_Å": 0.96, "largest_move_of_a_host_atom_Å": 0.96, "the_cell's_moment_μB": 1, "moment_on_the_guest_μB": 0.05, "highest_filled_orbital": {"eV": 0.52, "percent_on_the_guest": 10}, "lowest_empty_orbital": {"eV": 1.12, "percent_on_the_guest": 12}}, "+2": {"nearest_atoms_Å": {"Si": [2.45, 2.46, 2.73, 2.74, 2.82, 2.83], "C": [2.52, 2.53, 2.53, 2.53]}, "guest_off_its_site_Å": 0.98, "largest_move_of_a_host_atom_Å": 0.97, "the_cell's_moment_μB": 0, "highest_filled_orbital": {"eV": 0.8, "percent_on_the_guest": 9}, "lowest_empty_orbital": {"eV": 2.12, "percent_on_the_guest": 13}}, "+1": {"nearest_atoms_Å": {"Si": [2.44, 2.45, 2.66, 2.67, 2.85, 2.85], "C": [2.54, 2.55, 2.55, 2.55]}, "guest_off_its_site_Å": 0.94, "largest_move_of_a_host_atom_Å": 0.96, "the_cell's_moment_μB": 1, "moment_on_the_guest_μB": 0.13, "highest_filled_orbital": {"eV": 1.77, "percent_on_the_guest": 23}, "lowest_empty_orbital": {"eV": 2.16, "percent_on_the_guest": 4}}, "0": {"nearest_atoms_Å": {"Si": [2.45, 2.45, 2.65, 2.68, 2.84, 2.88], "C": [2.53, 2.53, 2.58, 2.58]}, "guest_off_its_site_Å": 0.93, "largest_move_of_a_host_atom_Å": 0.96, "the_cell's_moment_μB": 2, "moment_on_the_guest_μB": 0.13, "highest_filled_orbital": {"eV": 1.88, "percent_on_the_guest": 4}, "lowest_empty_orbital": {"eV": 2.47, "percent_on_the_guest": 6}}}}, "HSE06": {"moments_and_shares": "Hirshfeld's and Voronoi's, in our DFT code", "nearest_atoms_of_the_replaced_atom_Å": {"Si": [1.89, 1.89, 1.89, 1.89]}, "by_charge": {"+4": {"nearest_atoms_Å": {"Si": [2.42, 2.43, 2.72, 2.74, 2.84, 2.86], "C": [2.51, 2.53, 2.54, 2.55]}, "guest_off_its_site_Å": 0.94, "largest_move_of_a_host_atom_Å": 0.96, "the_cell's_moment_μB": 0, "highest_filled_orbital": {"eV": 0.25, "percent_on_the_guest": 10}, "lowest_empty_orbital": {"eV": 1.62, "percent_on_the_guest": 6}}, "+3": {"nearest_atoms_Å": {"Si": [2.43, 2.44, 2.74, 2.74, 2.83, 2.83], "C": [2.52, 2.52, 2.53, 2.53]}, "guest_off_its_site_Å": 0.98, "largest_move_of_a_host_atom_Å": 0.95, "the_cell's_moment_μB": 1, "moment_on_the_guest_μB": 0.06, "highest_filled_orbital": {"eV": 0.91, "percent_on_the_guest": 6}, "lowest_empty_orbital": {"eV": 1.72, "percent_on_the_guest": 6}}, "+2": {"nearest_atoms_Å": {"Si": [2.44, 2.45, 2.74, 2.74, 2.81, 2.82], "C": [2.52, 2.52, 2.52, 2.52]}, "guest_off_its_site_Å": 1.0, "largest_move_of_a_host_atom_Å": 0.97, "the_cell's_moment_μB": 0, "highest_filled_orbital": {"eV": 1.14, "percent_on_the_guest": 5}, "lowest_empty_orbital": {"eV": 2.79, "percent_on_the_guest": 6}}, "+1": {"nearest_atoms_Å": {"Si": [2.44, 2.44, 2.66, 2.67, 2.84, 2.85], "C": [2.53, 2.54, 2.55, 2.55]}, "guest_off_its_site_Å": 0.95, "largest_move_of_a_host_atom_Å": 0.96, "the_cell's_moment_μB": 1, "moment_on_the_guest_μB": 0.19, "highest_filled_orbital": {"eV": 1.95, "percent_on_the_guest": 16}, "lowest_empty_orbital": {"eV": 2.79, "percent_on_the_guest": 2}}, "0": {"nearest_atoms_Å": {"Si": [2.45, 2.45, 2.66, 2.67, 2.84, 2.86], "C": [2.53, 2.54, 2.55, 2.56]}, "guest_off_its_site_Å": 0.93, "largest_move_of_a_host_atom_Å": 0.96, "the_cell's_moment_μB": 2, "moment_on_the_guest_μB": 0.2, "highest_filled_orbital": {"eV": 2.11, "percent_on_the_guest": 2}, "lowest_empty_orbital": {"eV": 3.03, "percent_on_the_guest": 4}}}}, "DD-RSH-CAM": {"moments_and_shares": "Hirshfeld's and Voronoi's, in our DFT code", "nearest_atoms_of_the_replaced_atom_Å": {"Si": [1.89, 1.89, 1.89, 1.89]}, "by_charge": {"+4": {"is_settled": false, "nearest_atoms_Å": {"Si": [2.42, 2.43, 2.73, 2.75, 2.85, 2.86], "C": [2.51, 2.53, 2.55, 2.55]}, "guest_off_its_site_Å": 0.93, "largest_move_of_a_host_atom_Å": 0.96, "the_cell's_moment_μB": 0, "highest_filled_orbital": {"eV": 0.3, "percent_on_the_guest": 11}, "lowest_empty_orbital": {"eV": 1.89, "percent_on_the_guest": 6}}, "+3": {"is_settled": false, "nearest_atoms_Å": {"Si": [2.43, 2.44, 2.74, 2.74, 2.83, 2.83], "C": [2.52, 2.52, 2.53, 2.53]}, "guest_off_its_site_Å": 0.98, "largest_move_of_a_host_atom_Å": 0.96, "the_cell's_moment_μB": 1, "moment_on_the_guest_μB": 0.06, "highest_filled_orbital": {"eV": 0.89, "percent_on_the_guest": 5}, "lowest_empty_orbital": {"eV": 1.98, "percent_on_the_guest": 5}}, "+2": {"is_settled": false, "nearest_atoms_Å": {"Si": [2.44, 2.45, 2.74, 2.75, 2.81, 2.82], "C": [2.52, 2.52, 2.52, 2.52]}, "guest_off_its_site_Å": 1.0, "largest_move_of_a_host_atom_Å": 0.97, "the_cell's_moment_μB": 0, "highest_filled_orbital": {"eV": 1.11, "percent_on_the_guest": 5}, "lowest_empty_orbital": {"eV": 3.07, "percent_on_the_guest": 7}}, "+1": {"is_settled": false, "nearest_atoms_Å": {"Si": [2.44, 2.45, 2.66, 2.68, 2.84, 2.85], "C": [2.53, 2.53, 2.55, 2.55]}, "guest_off_its_site_Å": 0.95, "largest_move_of_a_host_atom_Å": 0.96, "the_cell's_moment_μB": 1, "moment_on_the_guest_μB": 0.18, "highest_filled_orbital": {"eV": 1.97, "percent_on_the_guest": 16}, "lowest_empty_orbital": {"eV": 3.07, "percent_on_the_guest": 2}}, "0": {"is_settled": false, "nearest_atoms_Å": {"Si": [2.45, 2.46, 2.64, 2.65, 2.86, 2.88], "C": [2.54, 2.54, 2.56, 2.57]}, "guest_off_its_site_Å": 0.92, "largest_move_of_a_host_atom_Å": 0.96, "the_cell's_moment_μB": 2, "moment_on_the_guest_μB": 0.2, "highest_filled_orbital": {"eV": 2.13, "percent_on_the_guest": 2}, "lowest_empty_orbital": {"eV": 3.27, "percent_on_the_guest": 5}}}}}, "structure": {"host": {"relaxed_in": "r²SCAN", "relaxed_by": "our DFT code", "cell": {"a": 4.357}, "sites": [["Si", "4a", 0, 0, 0], ["C", "4c", 0.25, 0.25, 0.25]], "starting_structure": "a measured one from the Crystallography Open Database"}, "defect_in_r²SCAN": {"supercell_vectors_Å": [[0.0, -4.357, 8.713], [8.713, 0.0, 4.357], [-4.357, 8.713, 0.0]], "the_16_nearest_atoms_from_the_guest_by_charge_Å": {"+4": [["Si", -0.67, 1.63, 1.67], ["Si", -0.63, -1.67, -1.66], ["C", -1.31, 2.16, 0.03], ["C", -1.3, -0.02, 2.19], ["C", -1.31, -0.06, -2.21], ["C", -1.3, -2.22, -0.04], ["Si", 2.21, 1.08, -1.14], ["Si", 2.2, -1.17, 1.11], ["Si", -2.44, 1.05, -1.09], ["Si", -2.43, -1.12, 1.08], ["C", 0.9, 2.06, -2.11], ["C", 0.9, -2.15, 2.1], ["C", 0.93, 2.19, 2.23], ["C", 0.94, -2.28, -2.26], ["Si", -0.17, 3.23, -1.07], ["Si", -0.17, 1.03, -3.29]], "+3": [["Si", 0.61, -1.66, 1.69], ["Si", 0.62, 1.66, -1.68], ["C", 1.26, 0.0, -2.2], ["C", 1.27, 2.2, -0.03], ["C", 1.27, -0.01, 2.2], ["C", 1.27, -2.2, 0.04], ["Si", -2.24, 1.1, 1.08], ["Si", -2.25, -1.09, -1.08], ["Si", 2.39, -1.1, -1.09], ["Si", 2.39, 1.1, 1.08], ["C", -0.97, -2.11, -2.09], ["C", -0.95, 2.11, 2.1], ["C", -1.0, -2.23, 2.25], ["C", -1.0, 2.24, -2.24], ["C", 3.42, 0.0, -0.01], ["Si", 0.12, -1.09, -3.25]], "+2": [["Si", 0.61, -1.66, 1.7], ["Si", 0.6, 1.66, -1.71], ["C", 1.26, 0.01, 2.19], ["C", 1.25, -0.01, -2.2], ["C", 1.25, 2.2, -0.04], ["C", 1.25, -2.2, 0.03], ["Si", -2.27, 1.09, 1.07], ["Si", -2.27, -1.07, -1.08], ["Si", 2.36, 1.11, 1.08], ["Si", 2.36, -1.11, -1.1], ["C", -0.98, 2.11, 2.09], ["C", -1.0, -2.11, -2.09], ["C", -1.03, -2.23, 2.24], ["C", -1.03, 2.24, -2.25], ["C", 3.39, 0.0, -0.01], ["Si", 0.11, 1.1, 3.24]], "+1": [["Si", 0.64, -1.65, 1.69], ["Si", 0.64, 1.65, -1.7], ["C", 1.29, 0.02, 2.19], ["C", 1.29, 2.2, -0.04], ["C", 1.28, -0.02, -2.21], ["C", 1.28, -2.21, 0.02], ["Si", -2.16, 1.11, 1.09], ["Si", -2.16, -1.1, -1.11], ["Si", 2.4, 1.11, 1.07], ["Si", 2.39, -1.11, -1.1], ["C", -0.94, 2.17, 2.15], ["C", -0.95, -2.18, -2.16], ["C", -0.99, -2.23, 2.23], ["C", -0.99, 2.24, -2.25], ["Si", 0.16, 3.26, 1.07], ["C", 3.43, 0.0, -0.02]], "0": [["Si", 0.67, -1.63, 1.7], ["Si", 0.67, 1.7, -1.64], ["C", 1.29, 0.01, -2.17], ["C", 1.3, -2.17, 0.02], ["C", 1.3, 0.05, 2.22], ["C", 1.29, 2.23, 0.04], ["Si", -2.17, -1.07, -1.09], ["Si", -2.14, 1.15, 1.13], ["Si", 2.4, -1.07, -1.08], ["Si", 2.4, 1.14, 1.12], ["C", -0.94, -2.14, -2.13], ["C", -0.93, 2.21, 2.2], ["C", -0.98, -2.19, 2.25], ["C", -0.98, 2.27, -2.2], ["Si", 0.15, -1.07, -3.22], ["Si", 0.15, -3.23, -1.06]]}}}, "notes": {"on all the methods": ["Charges from +6 to −2 were calculated, in a supercell of 72 atoms whose images lie 9.7 Å apart. There, at one mean-value k-point, away from Γ, VASP relaxed 99 defect structures with PBEsol, and then, with r²SCAN, the best at each charge that the defect held. A relaxation stops, often at its first step in the second functional, once it is predicted to gain under 4 meV more in the first or 8 meV in the second (16 after its first step), and that gain is counted. One that runs out of steps may have up to 50 meV left. The size correction (after Kumagai and Oba) uses a static permittivity of 9.9. Of the structures in PBEsol, 60 began from random distortions, at charges of +4, +3, +2, +1 and 0. Where PBEsol left other forms near the best there, the lowest few were relaxed in r²SCAN too. That stage found no clearly lower state that is counted. Since the first supercell's size can decide between close structures, three more of them, at a charge of +4, were relaxed in r²SCAN in a larger one too. No clearly lower state came of that. Its best at +6 and +5 was so far from stable in PBEsol that it was taken no further.", "Every value leaves out spin–orbit coupling, which in r²SCAN hardly changes the host's gap.", "The host was relaxed with its symmetry kept. On a coarser k-mesh that both codes took, VASP's gap with the supercell's PAW files differs from our DFT code's in HSE06 by +0.004 eV (+0.2%), and in DD-RSH-CAM by +0.025 eV (+1.0%).", "DD-RSH-CAM's share of exact exchange comes from the electronic permittivity in r²SCAN, and wasn't made self-consistent. Fitted to the screening in the random-phase approximation on r²SCAN's bands, its inverse range is 1.45 Å⁻¹.", "The search can still miss a lower structure. In 91 settled defects of a random sample, twelve further random starting structures at each charge that they held lowered the least energy at some Fermi level by over 0.1 eV in 11, in r²SCAN's first supercell. The median of those falls was 0.4 eV (17% of the gap), and the largest 1.9 eV. Counting unstable charges too, 27 of 424 states fell by over 0.1 eV. This record's values include no such further random structures.", "To scale any error here, 0.1 eV is 4.5% of this crystal's gap in HSE06. The tests and other runs of ours that the methods' notes cite mostly used earlier builds of the programs."], "on r²SCAN": ["Aligned by the mean electrostatic potential, HSE06's valence-band top lies 0.49 eV below r²SCAN's, and its conduction-band bottom 0.01 eV above r²SCAN's, whose gap is 1.72 eV with the supercell's settings. Unless it is said below, a deep level stays put while those edges move, so its depth changes by that edge's shift.", "With r²SCAN, VASP also relaxed the states that are stable or nearly so in a larger supercell, of 144 atoms whose images lie 12.7 Å apart, and corrected them likewise. That changed their energies by −0.14 eV at +4, +0.26 eV at +3, +0.61 eV at +2, +0.27 eV at +1 and +0.08 eV at 0. The results include those changes, while the structures are the first cell's. Any other charge takes the change of the nearest one that was repeated. Counting from the valence-band top, the first cell alone gave (+3/+2) at 0.65 eV; (+2/+1) at 1.89 eV; (+1/0) not settled. A still larger cell might move (+4/+3), (+3/+2), (+2/+1) and the formation energy by up to as much again, either way.", "At a charge of 0 the electron has a wide orbital made of the band's own states, so that electron's energy is counted from the conduction-band bottom, and moves with it from r²SCAN to HSE06.", "At a charge of 0, with two unpaired electrons and 60% of the atoms' spin on one Ca and four Si, it has 6 Si at 2.45 to 2.88 Å and 4 C at 2.53 to 2.58 Å, where C had 4 Si at 1.89 Å, and lies 0.9 Å off the site, and 2 Si atoms have moved 1.0 Å away from the defect's site. At a charge of +1, with one unpaired electron and 65% of the atoms' spin on one Ca and two Si, it has 6 Si at 2.44 to 2.85 Å and 4 C at 2.55 Å, where C had 4 Si at 1.89 Å, and lies 0.9 Å off the site, and 2 Si atoms have moved 1.0 Å away from the defect's site. At a charge of +2, it has 6 Si at 2.45 to 2.83 Å and 4 C at 2.53 Å, where C had 4 Si at 1.89 Å, and lies 1.0 Å off the site, and 2 Si atoms have moved 1.0 Å away from the defect's site. At a charge of +3, with one unpaired electron and 54% of the atoms' spin on two Si and one Ca, it has 6 Si at 2.44 to 2.85 Å and 4 C at 2.54 Å, where C had 4 Si at 1.89 Å, and lies 1.0 Å off the site, and 2 Si atoms have moved 1.0 Å away from the defect's site. At a charge of +4, it has 6 Si at 2.43 to 2.89 Å and 4 C at 2.53 to 2.57 Å, where C had 4 Si at 1.89 Å, and lies 0.9 Å off the site, and 2 Si atoms have moved 0.9 to 1.0 Å away from the defect's site.", "At a charge of +3 the defect can capture an electron from the conduction-band bottom, which frees 1.22 eV. The atoms then move, by 0.4 amu^½ Å in mass-weighted distance, and give 0.15 eV to phonons, so the emission peaks at 1.07 eV. That relaxation includes its change of −0.01 eV from the first supercell to the larger one in r²SCAN, since that cell changed the two charges' energies unequally. Of the first supercell's 0.16 eV, 0.09 eV is the correction for the cell's size, mostly for the ions' polarisation beyond it. The motion and its forces are only those within the cell. They relax too little within the cell for the phonons' energy to be told from noise, but by a classical estimate the band is 0.21 eV wide at half its height at 300 K. As it came, that energy is 86 meV, for a Huang–Rhys factor of 1.8, which is only for information. The two states' parabolas cross 1.9 eV up, which is the classical barrier to capture without light. Any error in HSE06's gap passes into these energies. With so little relaxation the barrier can't be told from noise either. In our tests of an earlier version of this method in GaN, emission peaks were 0.15 to 0.9 eV too low, or 4 to 26% of its gap.", "With the Fermi level at the valence-band top, the formation energy is 13.40 eV at a charge of −1 and 16.78 eV at −2. By these runs those charges are never stable, and in a larger cell the defect may not keep them.", "The supercell's shape and volume were held, and the strain around this Ca reaches its images, so the formation energies may be too high or too low.", "The level (+1/0) is probably shallow, since nearly all of its depth is the correction for the cell's size. The size correction reaches 3.3 eV in the first supercell, so the energy at a charge of +4 and +3 is less sure. The level (+4/+3) lies inside r²SCAN's own valence band, and would leave the gap if it moved with that edge to HSE06's.", "The chemical potentials rest on energies at 0 K in r²SCAN, by our DFT code, of the elements, the host and any competing phases, each relaxed within its symmetry and searched for lower magnetic states in small cells. Those phases were picked from lists of known and predicted crystals by earlier calculations and learned potentials' estimates, so one may have been missed. Unmeasured cells that seem to be only the host with a little of the guest weren't counted.", "The formation energy depends only on the difference between the two chemical potentials, and other pairs may give the same.", "Only the nearest neighbours are listed, so longer bonds may be left out."], "on HSE06": ["Our DFT code then relaxed the perfect cell and eight of the defect's structures in HSE06, on the same lattice. The perfect cell's atoms hardly moved. The valence-band top is the perfect cell's highest level, moved by HSE06's step from its k-point to the true top, and the gap of 2.2 eV is HSE06's by our DFT code.", "A carrier is widely spread in the hybrid. Such an electron's level is less sure.", "At each structure's end our DFT code searched for a lower electronic state, with the net spin free. The atoms were held in that search, so it can miss a state that is lower only once they have moved. For the states that count it found none more than 0.03 eV lower.", "With r²SCAN, VASP also relaxed the states that are stable or nearly so in a larger supercell, of 144 atoms whose images lie 12.7 Å apart, and corrected them likewise. That changed their energies by −0.14 eV at +4, +0.26 eV at +3, +0.61 eV at +2, +0.27 eV at +1 and +0.08 eV at 0. HSE06 wasn't run in that cell, and its energies at those charges are given the same changes. A still larger cell might move a level by up to as much again, either way. Any other charge takes the change of the nearest one that was repeated.", "As the Fermi level rises through the gap, the defect's charge goes from +4 to +3, then +2, then +1, then 0. (+4/+3) lies 0.40 eV above the valence-band top and 1.82 eV below the conduction-band bottom. (+3/+2) lies 1.01 eV above the valence-band top and 1.22 eV below the conduction-band bottom. (+2/+1) lies 1.53 eV above the valence-band top and 0.70 eV below the conduction-band bottom. (+1/0) lies 2.09 eV above the valence-band top and 0.13 eV below the conduction-band bottom. No negative state was found to be stable in the gap (though the crossing (0/−1) lies only 0.29 eV inside the conduction band).", "Counting from the valence-band top, the study from r²SCAN's energies, in the same gap, has (+4/+3) at 0.35 eV; (+3/+2) at 1.00 eV; (+2/+1) at 1.55 eV; (+1/0) at 2.18 eV.", "At a charge of 0, with two unpaired electrons and 47% of the atoms' spin on four Si and one Ca, it has 6 Si at 2.45 to 2.86 Å and 4 C at 2.55 Å, where C had 4 Si at 1.89 Å, and lies 0.9 Å off the site, and 2 Si atoms have moved 1.0 Å away from the defect's site. At a charge of +1, with one unpaired electron and 58% of the atoms' spin on two Si and one Ca, it has 6 Si at 2.44 to 2.85 Å and 4 C at 2.54 Å, where C had 4 Si at 1.89 Å, and lies 0.9 Å off the site, and 2 Si atoms have moved 0.9 to 1.0 Å away from the defect's site. At a charge of +2, it has 6 Si at 2.44 to 2.82 Å and 4 C at 2.52 Å, where C had 4 Si at 1.89 Å, and lies 1.0 Å off the site, and 2 Si atoms have moved 1.0 Å away from the defect's site. At a charge of +3, with one unpaired electron and 35% of the atoms' spin on two Si and one Ca, it has 6 Si at 2.43 to 2.83 Å and 4 C at 2.53 Å, where C had 4 Si at 1.89 Å, and lies 1.0 Å off the site, and 2 Si atoms have moved 0.9 to 1.0 Å away from the defect's site. At a charge of +4, it has 6 Si at 2.42 to 2.86 Å and 4 C at 2.51 to 2.55 Å, where C had 4 Si at 1.89 Å, and lies 0.9 Å off the site, and 2 Si atoms have moved 0.9 to 1.0 Å away from the defect's site.", "The defect's own relaxation in HSE06 gained 0.03 eV at +4, 0.02 eV at +3, 0.02 eV at +2, 0.01 eV at +1, 0.01 eV at 0, 0.01 eV at −1 and 0.02 eV at −2. At a charge of 0 a carrier has a wide orbital, which in so small a cell gains up to 0.18 eV too much by exchange with itself, so it may be bound that much less.", "At a charge of +3 the defect can capture an electron from the conduction-band bottom, which frees 1.22 eV. The atoms then move, by 0.4 amu^½ Å in mass-weighted distance, and give 0.15 eV to phonons, so the emission peaks at 1.07 eV. Of that relaxation, 0.06 eV is the correction for the cell's size, mostly for the ions' polarisation beyond it. The motion and its forces are only those within the cell. By the forces that set off that motion, the phonons' mean energy is 85 meV, and so the Huang–Rhys factor is 1.8. That makes the band 0.27 eV wide at half its height in the cold, and 0.28 eV at 300 K. The two states' parabolas cross 1.9 eV up, which is the classical barrier to capture without light. Any error in HSE06's gap passes into these energies. Stiff modes rule the phonons' mean energy, so the Huang–Rhys factor is a lower bound. This hybrid's light, as it's calculated here, wasn't checked against measurement.", "Only the nearest neighbours are listed, so longer bonds may be left out."], "on DD-RSH-CAM": ["Our DFT code then relaxed the perfect cell and eight of the defect's structures in DD-RSH-CAM, on the same lattice. The perfect cell's atoms hardly moved. The valence-band top is the perfect cell's highest level, moved by DD-RSH-CAM's step from its k-point to the true top, and the gap of 2.4 eV is DD-RSH-CAM's by our DFT code. DD-RSH-CAM's share of exact exchange falls from 100% at short range to 15% at long range, which is the inverse of the crystal's electronic permittivity, and is half way between at 0.3 Å.", "At each structure's end our DFT code searched for a lower electronic state, with the net spin free. The atoms were held in that search, so it can miss a state that is lower only once they have moved. For the states that count it found none more than 0.03 eV lower.", "With r²SCAN, VASP also relaxed the states that are stable or nearly so in a larger supercell, of 144 atoms whose images lie 12.7 Å apart, and corrected them likewise. That changed their energies by −0.14 eV at +4, +0.26 eV at +3, +0.61 eV at +2, +0.27 eV at +1 and +0.08 eV at 0. DD-RSH-CAM wasn't run in that cell, and its energies at those charges are given the same changes. A still larger cell might move a level by up to as much again, either way. Any other charge takes the change of the nearest one that was repeated.", "Its levels in DD-RSH-CAM aren't settled, since at a charge of 0 a carrier has a wide orbital, which in so small a cell gains up to 0.3 eV too much by exchange with itself.", "Counting from the valence-band top, the study from r²SCAN's energies, in HSE06's gap of 2.2 eV, has (+4/+3) at 0.35 eV; (+3/+2) at 1.00 eV; (+2/+1) at 1.55 eV; (+1/0) at 2.18 eV. That puts (+4/+3) 1.88 eV, (+3/+2) 1.22 eV, (+2/+1) 0.67 eV and (+1/0) 0.05 eV below HSE06's conduction-band bottom.", "These further numbers aren't settled. By DD-RSH-CAM's own states, at +4, +3, +2, +1, 0, −1 and −2, (+4/+3) lies 0.51 eV above the valence-band top, (+3/+2) lies 1.12 eV above the valence-band top, (+2/+1) lies 0.76 eV below the conduction-band bottom and (+1/0) lies 0.20 eV below the conduction-band bottom. The energy of so spread an electron depends on the cell. At its one k-point, the perfect crystal's lowest empty level lies 0.74 eV above the conduction-band bottom, and the electron gains up to 0.31 eV by exchange with itself."]}, "run_times": ["HSE06 single point, with a search for lower states, in our DFT code (72 atoms): 85 s on 8 vCPUs (AMD EPYC).", "HSE06 relaxation, with a search for lower states, in our DFT code (72 atoms): 34 s on 8 vCPUs (AMD EPYC).", "HSE06 band edges of the host in our DFT code (2 atoms): 5 s on 16 vCPUs (AMD EPYC).", "HSE06 relaxation, with a search for lower states, in our DFT code, 8 runs (72 atoms): 12 to 30 s each on one H200.", "DD-RSH-CAM single point, with a search for lower states, in our DFT code (72 atoms): 107 s on 8 vCPUs (AMD EPYC).", "DD-RSH-CAM relaxation, with a search for lower states, in our DFT code (72 atoms): 48 s on 8 vCPUs (AMD EPYC).", "DD-RSH-CAM band edges of the host in our DFT code (2 atoms): 7 s on 16 vCPUs (AMD EPYC).", "DD-RSH-CAM relaxation, with a search for lower states, in our DFT code, 8 runs (72 atoms): 19 to 46 s each on one H200.", "HSE06 single point, with a search for lower states, in our DFT code (72 atoms): 15 s on one H200.", "HSE06 single point of a reference in our DFT code, 2 runs (1 to 4 atoms): 16 to 19 s each on 8 vCPUs (AMD EPYC, Intel Xeon).", "r²SCAN single point, with a search for lower states, in our DFT code, 6 runs (72 atoms): 36 to 100 s each on 8 vCPUs (AMD EPYC, Intel Xeon).", "r²SCAN single point of a reference in our DFT code, 2 runs (1 to 4 atoms): 4 to 5 s each on 8 vCPUs (AMD EPYC, Intel Xeon).", "G₀W₀ of the host in our DFT code (2 atoms): 5 s on 16 vCPUs (AMD EPYC).", "G₀W₀ of a doped supercell in our DFT code, 2 runs (72 atoms): 21 to 54 s each on 16 vCPUs (AMD EPYC)."]}